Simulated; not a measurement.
{"formula": "GaCl3", "space_group": "C2/m", "property": "spin–orbit splittings at the band edges", "method": {"name": "r²SCAN with spin–orbit coupling", "program": "dft", "known_error": "In our tests on 11 semiconductors with no atom heavier than tellurium, r²SCAN's split-off energies were typically 5% under the measured ones (in Carrier and Wei, arXiv:cond-mat/0403409), while its gaps are usually too narrow, and its spin splittings have had only one test against measurement (Sakano et al., arXiv:1205.3005)."}, "notes": ["The bands, and so the gap, were made self-consistent with spin–orbit coupling, with no atom moved.", "The crystal has an inversion, which with time reversal keeps every level twofold, so no band's spins are split.", "Coordinates of k are in the reciprocal axes of the conventional cell.", "The remaining notes are on the crystal's structure and ground state.", "In a crystal of molecules, the gap in r²SCAN+rVV10 was typically 35 to 45% narrower than by G₀W₀ in our tests."], "values": {"r²SCAN_gap_without_the_coupling_eV": 4.74, "r²SCAN_gap_with_the_coupling_eV": 4.73, "valence_top_at": "near k = (0.33, 0, −0.08)", "conduction_bottom_at": "Γ", "valence_spin_splitting_meV": 0, "valence_spin_splitting_coefficient_α_eV_Å": 0, "conduction_spin_splitting_meV": 0, "conduction_spin_splitting_coefficient_α_eV_Å": 0}, "structure": {"cell": {"a": 11.917, "b": 6.742, "c": 6.959, "beta": 125.58}, "sites": [["Ga", "4i", 0.1599, 1, 0.0875], ["Cl", "4g", 0, 0.2414, 0], ["Cl", "4i", 0.1937, 1, 0.8192], ["Cl", "4i", 0.3231, 1, 0.4498]], "relaxed_in": "r²SCAN+rVV10", "starting_structure": "a calculated one from the Materials Project"}, "ground_state": {"method": "r²SCAN+rVV10", "program": "dft", "energy_above_hull_meV_per_atom": 0, "magnetic_order": "none"}, "notes_on_the_results": {"notes": ["Without the coupling, neither edge is a threefold level that lies clear of the other bands, so no split-off energy is given.", "The remaining notes are on the crystal's structure and ground state.", "The crystal's relaxation began in space group P-1 with 8 atoms in the primitive cell, and ended within 0.03 Å of the higher symmetry of space group C2/m."]}, "run_times": {"this_property": ["r²SCAN single point (8 atoms, 48 k-points): 9 s on 4 vCPUs (Intel Xeon).", "r²SCAN single point (8 atoms, 6×6×6 k-mesh): 16 s on 16 vCPUs (Intel Xeon).", "r²SCAN single point with band energies (8 atoms, 48 k-points, bands at 113 k-points): 6 s on 16 vCPUs (Intel Xeon).", "r²SCAN single point with band energies (8 atoms, 48 k-points, bands at 22 k-points): 9 s on 4 vCPUs (Intel Xeon).", "r²SCAN+SOC single point with band energies (8 atoms, 48 k-points, with a search for the band edges over many further k-points): 28 s on 16 vCPUs (Intel Xeon).", "Together these used 15 vCPU-minutes."]}}